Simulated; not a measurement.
{"formula": "La5Sc4Sn4", "space_group": "I4/m", "property": "a calculation that gave no result", "of": {"calculation": "magnetocrystalline anisotropy", "settings": {"functional": "r2SCAN", "self-consistent": false}}, "method": {"name": "magnetocrystalline anisotropy, for the crystal as relaxed in r²SCAN", "program": "dft"}, "notes": ["The remaining notes are on the crystal's structure and ground state.", "r²SCAN can give a metal moments that are too large, or that the real one lacks, and can choose the wrong order."], "caution": "The crystal's structure or ground state is in some doubt; see the notes after the results.", "structure": {"cell": {"a": 13.219, "c": 4.549}, "sites": [["La", "2a", 0, 0, 0], ["La", "8h", 0.2939, 0.3683, 0], ["Sc", "8h", 0.0942, 0.5808, 0], ["Sn", "8h", 0.0589, 0.2503, 0]], "relaxed_in": "r²SCAN", "starting_structure": "a calculated one from the Alexandria database"}, "ground_state": {"method": "r²SCAN", "program": "dft", "energy_above_hull_meV_per_atom": 36, "magnetic_order": "ferromagnetic", "kind_of_order_is_decided_in_this_method": false}, "notes_on_the_results": {"notes": ["The anisotropy is not settled, since the spins' response to spin–orbit coupling could not be solved.", "The remaining notes are on the crystal's structure and ground state.", "The magnetic order is undecided, since the lowest states are too close to rank with confidence."]}, "run_times": {"this_calculation": ["r²SCAN single point with force-theorem magnetic anisotropy, stopped by an error (13 atoms, 135 k-points, spin-polarised): 80 s on 16 vCPUs (AMD EPYC)."]}}